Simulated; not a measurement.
{"formula": "C9H12O5", "space_group": "P2_1", "property": "Bader charges", "method": {"name": "r²SCAN+rVV10, with Bader's analysis of the density", "program": "our DFT code", "known_error": "In our tests on over 100 crystals, our DFT code's and VASP's mean charges of an element differed by 0.01 e in the median, and by about 0.3 e at most, in perchlorates, where our DFT code's match a calculation with all the electrons."}, "notes": ["Sites are numbered by element in the order of the structure's list, and are given only where an element's atoms differ by 0.05 e or more.", "A Bader charge is not an oxidation state: in a salt it's usually smaller, and in an alloy it also counts how the atoms share the space.", "Our own script averages the atoms' charges, and gives any maximum of the density on a bond between two like atoms of a non-metal or metalloid to those atoms.", "The remaining notes are on the crystal's structure and ground state.", "In a crystal of molecules, the gap in r²SCAN+rVV10 was typically 35 to 45% narrower than by G₀W₀ in our tests."], "structure": {"cell": {"a": 9.828, "b": 4.425, "c": 10.643, "beta": 108.88}, "sites": [["C", "2a", 0.0169, 0, 0.1557], ["C", "2a", 0.1227, 0.1022, 0.2857], ["C", "2a", 0.1685, 0.8475, 0.4916], ["C", "2a", 0.1991, 0.9893, 0.6272], ["C", "2a", 0.2201, 0.6263, 0.978], ["C", "2a", 0.2698, 0.9492, 0.3174], ["C", "2a", 0.3106, 0.8725, 0.4633], ["C", "2a", 0.327, 0.1886, 0.6411], ["C", "2a", 0.3499, 0.8091, 0.985], ["H", "2a", 0.0102, 0.261, 0.8409], ["H", "2a", 0.06, 0.0395, 0.0747], ["H", "2a", 0.1101, 0.1214, 0.6384], ["H", "2a", 0.1324, 0.3485, 0.2831], ["H", "2a", 0.1286, 0.6153, 0.4864], ["H", "2a", 0.2284, 0.8184, 0.7052], ["H", "2a", 0.2624, 0.7405, 0.2606], ["H", "2a", 0.32, 1.0337, 0.9435], ["H", "2a", 0.3495, 0.0923, 0.2953], ["H", "2a", 0.38, 0.6758, 0.4923], ["H", "2a", 0.4058, 0.695, 0.9247], ["H", "2a", 0.4209, 0.8229, 0.0872], ["O", "2a", 0.0684, 0.0299, 0.3927], ["O", "2a", 0.1112, 0.68, 0.8658], ["O", "2a", 0.2116, 0.4446, 0.0607], ["O", "2a", 0.3773, 0.3841, 0.7222], ["O", "2a", 0.385, 0.125, 0.5451]], "relaxed_in": "r²SCAN+rVV10", "starting_structure": "a measured one from the Crystallography Open Database"}, "values": {"mean_charges_e": {"C": 0.55, "H": 0.07, "O": -1.17}, "charges_of_unlike_sites_e": {"C1": 0.43, "C2": 0.5, "C3": 0.49, "C4": -0.02, "C5": 1.62, "C6": -0.01, "C7": 0.41, "C8": 1.61, "C9": -0.04, "H1": 0.06, "H2": 0.08, "H3": 0.09, "H4": 0.02, "H5": 0.05, "H6": 0.12, "H7": 0.06, "H8": 0.06, "H9": 0.08, "H10": 0.1, "H11": 0.08, "H12": 0.09, "O1": -1.1, "O2": -1.15, "O3": -1.25, "O4": -1.25, "O5": -1.12}, "mean_basin_volumes_Å3": {"C": 7.2, "H": 6.0, "O": 15.5}}, "ground_state": {"method": "r²SCAN+rVV10", "program": "our DFT code", "energy_above_hull_meV_per_atom": 193, "magnetic_order": "none"}, "notes_on_the_results": {"notes": ["The basins leave out 2% of the cell, where the density is under 0.001 electrons per bohr³.", "The remaining notes are on the crystal's structure and ground state.", "Its volume ends 8% smaller than in the measured structure from which it began. The calculation leaves out thermal and zero-point expansion."]}, "run_times": {"this_property": ["Our DFT code, r²SCAN+rVV10 single point with Bader charges (52 atoms, 100 k-points): 34 s on 16 vCPUs (Intel Xeon)."]}}